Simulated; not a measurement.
{"formula": "TiVRhAl", "space_group": "F-43m", "property": "magnetic ordering temperature, exchange couplings and magnons", "method": {"name": "r²SCAN linear response, with a classical Monte Carlo", "program": "The DFT code and UppASD 6.0.2", "known_error": "On insulators it came within a fifth of the measured ordering temperature for 10 of 16 in our first test, but within a quarter for only 3 of 11 in a second, where it gave 0.5 to 5 times the measured one."}, "notes": ["The spins are turned slightly, with all the electrons free to relax, and the energy is mapped on E = −Σ J e·e over pairs of unit vectors, so a positive J favours parallel spins.", "The magnons are from linear spin-wave theory without anisotropy.", "The response is on a k-mesh of 512 points, with 52 empty bands and a smearing of 0.05 eV.", "The Curie–Weiss temperature is much rougher than an ordering temperature, and can have the wrong sign where couplings compete.", "A coupling's neighbours are the number of such pairs that an atom of its first site has, on average.", "With the same couplings, quantum spins S would have mean-field and Curie–Weiss temperatures (S + 1)/S times as large as these classical ones.", "The remaining notes are on the crystal's structure and ground state.", "In an intermetallic compound, boride, carbide or silicide of a transition metal, the gap in r²SCAN can be too wide as well as too narrow.", "r²SCAN can choose the wrong magnetic order, or give one to a crystal that really has none."], "caution": "Some of these results are doubtful; see the notes after them.", "structure": {"cell": {"a": 6.148}, "sites": [["Ti", "4a", 0, 0, 0], ["V", "4c", 0.25, 0.25, 0.25], ["Rh", "4d", 0.75, 0.75, 0.75], ["Al", "4b", 0.5, 0.5, 0.5]], "relaxed_in": "r²SCAN", "starting_structure": "a calculated one from the Alexandria database"}, "values": {"curie_temperature_K": 631, "mean_field_temperature_K": 826, "curie_weiss_temperature_K": 826, "model_keeps_the_order": true, "magnon_bandwidth_meV": 241, "spin_wave_stiffness_meV_Å2": 417, "exchange_stiffness_pJ_per_m": 8.6, "mean_spins_with_what_they_induce_μB": {"V": 2.99}, "chief_couplings": [{"pair": "V–V", "distance_Å": 4.35, "neighbours": 12, "J_meV": 20.8}, {"pair": "V–V", "distance_Å": 6.15, "neighbours": 6, "J_meV": -9.5}, {"pair": "V–V", "distance_Å": 7.53, "neighbours": 24, "J_meV": 0.9}]}, "ground_state": {"method": "r²SCAN", "program": "dft", "energy_above_hull_meV_per_atom": 0, "magnetic_order": "ferromagnetic"}, "notes_on_the_results": {"notes": ["In this calculation it is an insulator, with a gap of 0.44 eV. That is judged on a k-mesh, between whose points so narrow a gap may close. The moment on Ti (0.23 μB) counts as induced, and not as a spin.", "All of one atom's couplings add up to: V +214 meV. The model fades them out between 7 and 14 Å, and each sum is of the faded ones, though the chief couplings are given whole.", "In the model this order is stable against every small turn, so no spiral, canting or other order lies lower."]}, "run_times": {"this_property": ["r²SCAN single point (4 atoms, 6×6×6 k-mesh, spin-polarised, light settings): 6 s on 4 vCPUs (AMD EPYC).", "r²SCAN single point with exchange couplings (4 atoms, 8×8×8 k-mesh, spin-polarised): 57 s on 4 vCPUs (AMD EPYC).", "UppASD, classical Heisenberg Monte Carlo temperature scan with the model's ground state and spin waves (1 spin and 100 couplings per cell, supercells of some thousands of spins): 27 s on 16 vCPUs (AMD EPYC).", "Together these used 11 vCPU-minutes."]}}